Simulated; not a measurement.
{"formula": "AgZnPO4", "space_group": "P2_1/c", "property": "point defect", "of": {"defect": "interstitial Ag"}, "method": {"name": "HSE06 supercell at one k-point, with the atoms held where r²SCAN left them after a search in PBEsol, and corrected for its size", "program": "VASP 6.6.1, with our DFT code for the band gap and the permittivities, and pydefect 0.10.1 for the correction"}, "notes": ["Charges from +3 to −1 were calculated, in a supercell of 112 atoms whose images lie 12.5 Å apart. There, at one mean-value k-point, away from Γ, VASP relaxed ten defect structures with PBEsol, and then, with r²SCAN, the best at each charge that the defect held. A relaxation stops, often at its first step in the second functional, once it is predicted to gain under 4 meV more in the first or 8 meV in the second, and that gain is counted. One that runs out of steps may have up to 50 meV left. The size correction (after Kumagai and Oba) uses a static permittivity of 5.9 to 7.4 by axis.", "Where Ag has a partly filled d or f shell, its levels are less sure, since its structures and spins come from semilocal functionals, and a hybrid too can misplace such a shell.", "Each charge's spin was chosen at a k-point that splits degenerate levels, and in PBEsol unless another came close there, so a higher one may be the true one. Only its likeliest places were calculated, so a lower one may have been missed. Only the nearest neighbours are listed, so longer bonds may be left out.", "The remaining notes are on the crystal's structure and ground state.", "r²SCAN puts Cu's and Ag's filled d levels too high, so such a compound's gap is typically 0.8 to 1.5 eV too narrow, and can close."], "caution": "Some of these results are doubtful; see the notes after them.", "values": {"host_band_gap_eV": 3.59, "stable_charges": [1, 0, -1], "transition_levels": [{"charges": "+1/0", "above_valence_band_eV": 3.0, "below_conduction_band_eV": 0.59}, {"charges": "0/-1", "above_valence_band_eV": 3.05, "below_conduction_band_eV": 0.54}]}, "structure": {"cell": {"a": 5.119, "b": 10.447, "c": 8.871, "beta": 124.08}, "sites": [["Ag", "4e", 0.1705, 0.1058, 0.4843], ["Zn", "4e", 0.3429, 0.6579, 0.5262], ["P", "4e", 0.3853, 0.1059, 0.2066], ["O", "4e", 0.0709, 0.1221, 0.1905], ["O", "4e", 0.3509, 0.671, 0.1155], ["O", "4e", 0.351, 0.1645, 0.0377], ["O", "4e", 0.4771, 0.5371, 0.7237]], "relaxed_in": "r²SCAN", "starting_structure": "a measured one from the Crystallography Open Database"}, "ground_state": {"method": "r²SCAN", "program": "our DFT code", "energy_above_hull_meV_per_atom": 0, "magnetic_order": "none"}, "notes_on_the_results": {"notes": ["VASP then ran HSE06 on three of the defect's structures and on the perfect cell, with the atoms held. Those are the states that were stable in r²SCAN or might become so, with any other spin that lay lowest in PBEsol but that neither of the two could hold, and the hybrid hasn't tested any other charge. The valence-band top is the perfect cell's highest level, moved by r²SCAN's step from its k-point to the true top, and the gap of 3.6 eV is HSE06's by our DFT code.", "As the Fermi level rises through the gap, the defect's charge goes from +1 to 0, then −1. (+1/0) lies 3.00 eV above the valence-band top and 0.59 eV below the conduction-band bottom. (0/−1) lies 3.05 eV above the valence-band top and 0.54 eV below the conduction-band bottom.", "Counting from the valence-band top, the study from r²SCAN's energies, in the same gap, has (+1/0) at 2.76 eV; (0/−1) at 2.89 eV.", "At a charge of +1, it has 6 O at 2.39 to 2.87 Å and 1 Ag at 2.88 Å. At a charge of 0, with one unpaired electron and 43% of the atoms' spin on two Ag, it has 5 O at 2.44 to 2.90 Å, 3 Ag at 2.79 to 2.94 Å and 1 Zn at 2.94 Å. At a charge of −1, it has 4 O at 2.41 to 2.93 Å, 3 Ag at 2.73 to 2.79 Å and 1 Zn at 2.78 Å, and one O atom has moved 0.9 Å away from it.", "The charge 0 is stable by only 0.02 eV, which is within this method's error, so it may not be stable at all. HSE06 often makes so wide a gap too narrow, by a few tenths of an eV or, in the widest, by over 2 eV, so levels may lie further from one edge or both than is given, and one just inside the true gap may be missed.", "The remaining notes are on the crystal's structure and ground state.", "An estimate puts this formula's other structure higher. It rests on a stored DFT result in our DFT code's r²SCAN+rVV10, shifted by a fit to the scale of our DFT code's r²SCAN. Only the shift depends on a structure that a learned potential relaxed."], "on_the_method": {"known_error": "This sort of defect wasn't checked systematically, but donors' levels deeper than 0.1 eV were 0.3 eV from measured ones on average, and anion vacancies' 0.5 eV."}}, "run_times": {"this_property": ["Our DFT code, r²SCAN single point (28 atoms, 36 k-points): 16 s on 4 vCPUs (Intel Xeon Platinum 8488C).", "Our DFT code, HSE06 single point with band energies (28 atoms, 45 k-points, bands at 3 k-points): 7.2 min on 16 vCPUs (Intel Xeon).", "Our DFT code, r²SCAN single point with band energies (28 atoms, 72 k-points, bands at 4 k-points): 6 s on 16 vCPUs (AMD EPYC).", "Our DFT code, r²SCAN DFPT Γ-point phonons, permittivity and Born charges with their ground state (28 atoms, 54 k-points, further k-points of its own for the field's response): 3.5 min on 16 vCPUs (AMD EPYC).", "pydefect, finite-size charge corrections, 12 runs: 2 to 4 s each on 4 vCPUs, summing to 26 s.", "Its runs, timed or not, include those on the perfect crystal, and the semilocal search for the defect's structures."]}}